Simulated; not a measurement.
{"formula": "Ba2Al2Ge2P", "space_group": "C2/m", "property": "Bader charges", "method": {"name": "r²SCAN, with Bader's analysis of the density", "program": "our DFT code", "known_error": "In our tests on over 100 crystals, our DFT code's and VASP's mean charges of an element differed by 0.01 e in the median, and by about 0.3 e at most, in perchlorates, where our DFT code's match a calculation with all the electrons."}, "notes": ["A Bader charge is not an oxidation state: in a salt it's usually smaller, and in an alloy it also counts how the atoms share the space.", "Our own script averages the atoms' charges, and gives any maximum of the density on a bond between two like atoms of a non-metal or metalloid to those atoms.", "Electrons between the atoms, as in an electride, count as an atom's unless the density has a maximum there."], "structure": {"cell": {"a": 13.088, "b": 4.285, "c": 8.112, "beta": 124.24}, "sites": [["Ba", "4i", 0.4405, 0, 0.6772], ["Al", "4i", 0.2012, 0, 0.0695], ["Ge", "4i", 0.1837, 0, 0.7312], ["P", "2a", 0, 0, 0]], "relaxed_in": "r²SCAN", "starting_structure": "a calculated one from the Alexandria database"}, "values": {"mean_charges_e": {"Ba": 1.31, "Al": 1.7, "Ge": -2.0, "P": -2.02}, "mean_basin_volumes_Å3": {"Ba": 28.4, "Al": 9.7, "Ge": 39.4, "P": 33.1}}, "ground_state": {"method": "r²SCAN", "program": "our DFT code", "energy_above_hull_meV_per_atom": 88, "magnetic_order": "none"}, "run_times": {"this_property": ["Our DFT code, r²SCAN single point with Bader charges (7 atoms, 480 k-points): 21 s on 16 vCPUs (Intel Xeon)."]}}